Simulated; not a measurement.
{"material": "TiCu₂Al on GaP(001)", "family": "metallic compounds on III–V and II–VI semiconductors", "design": {"semiconductor": "GaP", "face": "(001)", "contact": "TiCu2Al"}, "name": "TiCu₂Al on GaP(001)", "semiconductor": "GaP", "semiconductor_face": "(001)", "contact": "TiCu2Al", "contact_structure": "relaxed from COD 1541231", "contact_space_group": "Fm-3m", "spin": "none, so any magnetic order is left out", "terminating_element": null, "segregated_element": null, "method": "Periodic cells of alternating semiconductor and contact, each with two interfaces and its own orientation of the contact, which takes the strain. The learned potential PET-MAD chose each cell's endings and arrangement. Our DFT code then relaxed all but the semiconductor's middle in r²SCAN (PAW, 480 eV). A barrier joins r²SCAN's Fermi level to the bulk's HSE06 band edges through the electrostatic potential in that middle, with spin–orbit coupling in the valence edge. It and the interface energy are means of the cell's two interfaces. The interface energy is against the bulk semiconductor and the strained contact, whose strain energy is the learned potential's, at the chemical potentials given, which are in the middle of any range that is left free, and against the pure element for any added atoms. That with no reservoir has each cell at the potentials that favour it least, of those that the two crystals allow. A relaxation has settled once its forces are under 0.12 eV/Å and the next step promises under 0.03 eV, or once they are under 0.35 eV/Å and two steps have gained under 0.03 eV.", "check_against_measurements": {"summary": "This method failed its comparison with measurements on such contacts. Against 47 published barriers of cleanly laid contacts on III–V crystals, nearly all pure metals and two on an antimony-covered face, it was 0.30 eV off (root mean square), and 0.19 eV too low on average. The difference between two contacts on one crystal was 0.22 eV off, which is worse than the 0.17 eV of predicting none, though the difference between two semiconductors under one metal did beat that. These compounds, the ordered alloys and interface energies are unchecked. So these values are this method's, and aren't known to be a real contact's.", "properties": {}}, "notes": ["with one cell, the barrier is that of the arrangement found, and another search could give a different one", "every interface is clean and at 0 K; the search lets the outer 3 to 4 Å of each crystal mix, which for a reactive metal can take up most or all of the contact, as that may be only 11 Å thick", "the search is short and can miss the lowest arrangement, and the barriers have no image lowering or band bending", "the k-mesh is shifted to leave out the zone's centre, so states at a band's very edge aren't sampled; a negative barrier means that the Fermi level lies in the band, and its size is rough", "VASP supplied the band edges' small steps from the k-mesh to the true extrema, and the spin–orbit shift"], "caution": "Some of these results are doubtful; see the notes after them.", "electron_barrier_eV": 0.92, "hole_barrier_eV": 1.32, "hse06_band_gap_eV": 2.23, "interface_energy_J_per_m2": 0.94, "interface_energy_with_no_reservoir_J_per_m2": 1.71, "values_are": "means over the cells", "cells_without_a_result": 0, "barrier_standard_error_eV": 0.17, "barrier_standard_error_is": "from the difference between a cell's two interfaces", "chemical_potentials_against_the_elements_eV": {"Ga": -0.53, "P": -0.53, "Ti": -0.46, "Cu": -0.23, "Al": -0.46}, "cells": [{"contact_face": "(100)", "contact_strains_percent": [1.9, 1.9], "area_angstrom2": 74.3, "formula": "Al20Cu32Ga40P45Ti23", "electron_barrier_eV": 0.92, "hole_barrier_eV": 1.32, "interface_energy_J_per_m2": 0.94, "rough_electron_barriers_at_the_semiconductors_upper_and_lower_faces_from_the_field_in_its_middle_eV": [1.09, 0.74], "k_mesh": [4, 4, 1], "largest_force_eV_per_angstrom": 0.114, "relaxation_settled": true, "thickest_mixed_layer_angstrom": 1.3, "contact_atoms": 75, "contact_atoms_over_3.6_angstrom_from_the_semiconductors": 46, "structure_from_the_learned_potential": {"lattice_angstrom": [[3.854, 7.707, 0.0], [-7.707, 3.854, 0.0], [-3.243, -0.03, 37.116]], "species": ["Ti", "Ti", "Ti", "Al", "Ti", "Al", "Al", "Al", "Cu", "Cu", "Cu", "Cu", "Cu", "Cu", "Cu", "Cu", "Al", "Al", "Al", "Al", "Ti", "Ti", "Ti", "Ti", "P", "P", "P", "P", "P", "Ti", "Ti", "Ga", "Ga", "Ga", "Ga", "Ga", "P", "P", "P", "P", "P", "Ga", "Ga", "Ga", "Ga", "Ga", "P", "P", "P", "P", "P", "Ga", "Ga", "Ga", "Ga", "Ga", "P", "P", "P", "P", "P", "Ga", "Ga", "Ga", "Ga", "Ga", "P", "P", "P", "P", "P", "Ga", "Ga", "Ga", "Ga", "Ga", "P", "P", "P", "P", "P", "Ga", "Ga", "Ga", "Ga", "Ga", "P", "P", "P", "P", "P", "Ga", "Ga", "Ga", "Ga", "Ga", "P", "P", "P", "P", "P", "Ga", "Ga", "Ga", "Ga", "Ga", "Ti", "P", "P", "P", "P", "P", "Ti", "Al", "Ti", "Ti", "Al", "Ti", "Al", "Al", "Cu", "Cu", "Cu", "Cu", "Cu", "Cu", "Cu", "Cu", "Al", "Al", "Al", "Ti", "Al", "Ti", "Ti", "Ti", "Cu", "Cu", "Cu", "Cu", "Cu", "Cu", "Cu", "Cu", "Ti", "Al", "Ti", "Al", "Ti", "Al", "Ti", "Al", "Cu", "Cu", "Cu", "Cu", "Cu", "Cu", "Cu", "Cu"], "cartesian_positions_angstrom": [[2.848, 8.082, -14.997], [0.998, 4.218, -14.998], [-2.904, 6.091, -14.935], [-1.969, 3.271, -14.954], [-1.077, 9.994, -14.94], [-5.83, 5.131, -14.916], [-0.016, 7.088, -14.902], [-3.886, 9.036, -14.879], [-3.003, 1.385, -13.609], [-0.019, 2.371, -13.608], [-4.842, 7.041, -13.577], [-0.839, 5.111, -13.549], [-3.903, 4.12, -13.492], [1.916, 6.119, -13.457], [-1.954, 8.046, -13.478], [-3.044, 10.959, -13.39], [-1.041, 0.511, -12.237], [-2.788, 5.952, -12.199], [1.021, 4.147, -12.041], [-5.098, 2.39, -12.01], [-0.025, 7.343, -11.796], [-1.996, 3.12, -11.869], [-5.694, 5.201, -11.784], [-3.842, 8.424, -11.6], [2.158, 6.284, -10.984], [-0.904, 5.185, -10.878], [-0.144, 1.926, -10.415], [0.369, 9.304, -10.294], [-4.036, 6.34, -10.145], [-3.252, 11.075, -10.156], [-4.347, 3.818, -9.704], [-1.993, 8.856, -9.632], [-6.026, 5.968, -8.81], [-2.001, 5.675, -8.828], [-1.797, 1.792, -8.684], [2.767, 5.775, -8.68], [-5.852, 3.872, -7.669], [-1.969, 3.774, -7.464], [-1.872, 7.638, -7.561], [1.953, 7.599, -7.402], [1.907, 3.967, -7.467], [-0.015, 7.698, -6.117], [-3.925, 3.847, -6.128], [-3.816, 7.692, -6.156], [0.018, 0.005, -6.094], [-0.005, 3.881, -6.092], [-3.854, 1.927, -4.769], [-3.854, 5.781, -4.769], [-3.854, 9.634, -4.769], [0.0, 1.927, -4.769], [0.0, 5.781, -4.769], [1.927, 5.781, -3.406], [-1.927, 1.927, -3.406], [-1.927, 5.781, -3.406], [-1.927, 9.634, -3.406], [-5.781, 5.781, -3.406], [1.927, 7.708, -2.044], [-1.927, 3.854, -2.044], [-1.927, 7.708, -2.044], [-5.781, 3.854, -2.044], [1.927, 3.854, -2.044], [-3.854, 7.708, -0.681], [0.0, 0.0, -0.681], [0.0, 3.854, -0.681], [0.0, 7.708, -0.681], [-3.854, 3.854, -0.681], [-3.854, 9.634, 0.681], [0.0, 1.927, 0.681], [0.0, 5.781, 0.681], [0.0, 9.634, 0.681], [-3.854, 5.781, 0.681], [-1.927, 5.781, 2.044], [-1.927, 9.634, 2.044], [-5.781, 5.781, 2.044], [1.927, 5.781, 2.044], [-1.927, 1.927, 2.044], [-1.927, 7.708, 3.406], [-5.781, 3.854, 3.406], [1.927, 3.854, 3.406], [1.927, 7.708, 3.406], [-1.927, 3.854, 3.406], [0.0, 3.854, 4.769], [0.0, 7.708, 4.769], [-3.854, 3.854, 4.769], [-3.854, 7.708, 4.769], [-3.854, 11.561, 4.769], [0.019, 5.777, 6.162], [-0.01, 9.623, 6.112], [-3.823, 5.786, 6.107], [-3.905, 9.639, 6.111], [0.025, 1.928, 6.19], [-1.971, 9.649, 7.404], [-1.922, 5.814, 7.491], [-1.966, 1.931, 7.503], [-5.678, 5.807, 7.527], [1.936, 5.712, 7.559], [-5.738, 3.813, 8.803], [-2.153, 7.788, 8.814], [-1.922, 3.881, 8.85], [1.886, 7.647, 8.916], [-5.673, 7.694, 9.013], [0.012, 3.148, 9.948], [0.086, 0.715, 9.965], [-0.25, 7.881, 10.006], [-3.835, 3.776, 10.188], [-3.838, 7.749, 10.67], [1.661, 7.302, 11.666], [-3.48, 1.879, 11.671], [-0.79, 6.454, 11.88], [-4.172, 5.162, 12.127], [-0.259, 3.336, 12.255], [-7.488, 3.865, 12.257], [-2.939, 7.006, 13.167], [-4.342, 9.514, 13.214], [-5.189, 3.101, 13.232], [-1.525, 1.559, 13.371], [-6.168, 6.076, 13.451], [0.592, 5.23, 13.478], [-2.298, 4.252, 13.52], [-0.332, 8.093, 13.566], [-7.22, 4.119, 14.804], [1.678, 7.134, 14.825], [-2.357, 8.987, 14.843], [-5.124, 7.874, 14.884], [-4.252, 5.158, 14.96], [-3.35, 2.373, 15.038], [-1.337, 6.08, 15.044], [-0.374, 3.273, 15.073], [-5.294, 3.23, 16.326], [-1.351, 1.29, 16.349], [-3.256, 7.064, 16.355], [-4.257, 9.925, 16.336], [0.655, 5.17, 16.371], [-6.197, 6.05, 16.343], [-0.36, 8.039, 16.349], [-2.321, 4.201, 16.411], [1.559, 7.084, 17.837], [-2.315, 9.001, 17.79], [-0.354, 3.223, 17.814], [-4.266, 5.146, 17.824], [-7.172, 4.147, 17.846], [-3.317, 2.269, 17.788], [-5.199, 7.977, 17.796], [-1.315, 6.121, 17.812], [-3.269, 7.071, 19.27], [-6.166, 6.088, 19.278], [0.598, 5.134, 19.272], [-2.296, 4.177, 19.257], [-5.222, 3.216, 19.271], [-4.254, 9.926, 19.272], [-1.367, 1.31, 19.263], [-0.396, 8.059, 19.253], [-5.208, 8.0, 20.762], [-1.33, 6.122, 20.693], [-7.167, 4.165, 20.721], [-3.276, 2.276, 20.726], [-2.353, 9.004, 20.744], [1.522, 7.078, 20.69], [-4.21, 5.147, 20.71], [-0.341, 3.193, 20.738]]}, "structure_relaxed_in_r2scan": {"lattice_angstrom": [[3.854, 7.707, 0.0], [-7.707, 3.854, 0.0], [-3.248, -0.03, 37.145]], "species": ["Ti", "Ti", "Ti", "Al", "Ti", "Al", "Al", "Al", "Cu", "Cu", "Cu", "Cu", "Cu", "Cu", "Cu", "Cu", "Al", "Al", "Al", "Al", "Ti", "Ti", "Ti", "Ti", "P", "P", "P", "P", "P", "Ti", "Ti", "Ga", "Ga", "Ga", "Ga", "Ga", "P", "P", "P", "P", "P", "Ga", "Ga", "Ga", "Ga", "Ga", "P", "P", "P", "P", "P", "Ga", "Ga", "Ga", "Ga", "Ga", "P", "P", "P", "P", "P", "Ga", "Ga", "Ga", "Ga", "Ga", "P", "P", "P", "P", "P", "Ga", "Ga", "Ga", "Ga", "Ga", "P", "P", "P", "P", "P", "Ga", "Ga", "Ga", "Ga", "Ga", "P", "P", "P", "P", "P", "Ga", "Ga", "Ga", "Ga", "Ga", "P", "P", "P", "P", "P", "Ga", "Ga", "Ga", "Ga", "Ga", "Ti", "P", "P", "P", "P", "P", "Ti", "Al", "Ti", "Ti", "Al", "Ti", "Al", "Al", "Cu", "Cu", "Cu", "Cu", "Cu", "Cu", "Cu", "Cu", "Al", "Al", "Al", "Ti", "Al", "Ti", "Ti", "Ti", "Cu", "Cu", "Cu", "Cu", "Cu", "Cu", "Cu", "Cu", "Ti", "Al", "Ti", "Al", "Ti", "Al", "Ti", "Al", "Cu", "Cu", "Cu", "Cu", "Cu", "Cu", "Cu", "Cu"], "cartesian_positions_angstrom": [[2.842, 8.099, -14.979], [1.01, 4.219, -14.993], [-2.901, 6.106, -14.911], [-1.965, 3.271, -14.933], [-1.064, 9.987, -14.938], [-5.82, 5.143, -14.893], [-0.018, 7.093, -14.879], [-3.876, 9.045, -14.867], [-3.01, 1.391, -13.601], [-0.003, 2.382, -13.583], [-4.829, 7.057, -13.528], [-0.824, 5.097, -13.548], [-3.907, 4.126, -13.48], [1.925, 6.118, -13.449], [-1.977, 8.044, -13.436], [-3.056, 10.996, -13.37], [-1.053, 0.527, -12.215], [-2.788, 5.935, -12.159], [1.045, 4.172, -12.03], [-5.125, 2.386, -12.033], [-0.05, 7.326, -11.778], [-2.01, 3.128, -11.844], [-5.651, 5.237, -11.714], [-3.831, 8.436, -11.525], [2.143, 6.31, -10.975], [-0.89, 5.172, -10.863], [-0.13, 1.965, -10.474], [0.362, 9.298, -10.329], [-3.994, 6.391, -10.089], [-3.26, 11.074, -10.168], [-4.337, 3.814, -9.708], [-1.945, 8.895, -9.613], [-6.009, 5.885, -8.839], [-1.991, 5.679, -8.82], [-1.771, 1.823, -8.729], [2.736, 5.782, -8.691], [-5.848, 3.843, -7.641], [-1.975, 3.782, -7.463], [-1.87, 7.65, -7.559], [1.961, 7.627, -7.412], [1.886, 3.933, -7.516], [-0.008, 7.7, -6.133], [-3.934, 3.841, -6.146], [-3.831, 7.688, -6.178], [0.026, 0.008, -6.102], [-0.008, 3.88, -6.111], [-3.854, 1.927, -4.769], [-3.854, 5.781, -4.769], [-3.854, 9.634, -4.769], [0.0, 1.927, -4.769], [0.0, 5.781, -4.769], [1.927, 5.781, -3.406], [-1.927, 1.927, -3.406], [-1.927, 5.781, -3.406], [-1.927, 9.634, -3.406], [-5.781, 5.781, -3.406], [1.927, 7.708, -2.044], [-1.927, 3.854, -2.044], [-1.927, 7.708, -2.044], [-5.781, 3.854, -2.044], [1.927, 3.854, -2.044], [-3.854, 7.708, -0.681], [0.0, 0.0, -0.681], [0.0, 3.854, -0.681], [0.0, 7.708, -0.681], [-3.854, 3.854, -0.681], [-3.854, 9.634, 0.681], [0.0, 1.927, 0.681], [0.0, 5.781, 0.681], [0.0, 9.634, 0.681], [-3.854, 5.781, 0.681], [-1.927, 5.781, 2.044], [-1.927, 9.634, 2.044], [-5.781, 5.781, 2.044], [1.927, 5.781, 2.044], [-1.927, 1.927, 2.044], [-1.927, 7.708, 3.406], [-5.781, 3.854, 3.406], [1.927, 3.854, 3.406], [1.927, 7.708, 3.406], [-1.927, 3.854, 3.406], [0.0, 3.854, 4.769], [0.0, 7.708, 4.769], [-3.854, 3.854, 4.769], [-3.854, 7.708, 4.769], [-3.854, 11.561, 4.769], [0.025, 5.777, 6.15], [-0.019, 9.625, 6.103], [-3.815, 5.787, 6.102], [-3.911, 9.639, 6.106], [0.02, 1.928, 6.177], [-1.981, 9.642, 7.404], [-1.909, 5.812, 7.49], [-1.976, 1.931, 7.498], [-5.68, 5.812, 7.516], [1.93, 5.71, 7.568], [-5.727, 3.815, 8.777], [-2.147, 7.782, 8.803], [-1.921, 3.884, 8.845], [1.862, 7.657, 8.901], [-5.67, 7.684, 9.007], [0.009, 3.138, 9.951], [0.078, 0.685, 9.924], [-0.253, 7.928, 10.025], [-3.845, 3.787, 10.196], [-3.816, 7.74, 10.661], [1.7, 7.267, 11.632], [-3.458, 1.899, 11.676], [-0.793, 6.458, 11.853], [-4.175, 5.179, 12.118], [-0.25, 3.306, 12.27], [-7.473, 3.794, 12.175], [-2.944, 7.015, 13.154], [-4.333, 9.557, 13.286], [-5.177, 3.129, 13.219], [-1.487, 1.498, 13.378], [-6.157, 6.085, 13.496], [0.607, 5.237, 13.433], [-2.32, 4.24, 13.535], [-0.346, 8.095, 13.547], [-7.192, 4.119, 14.822], [1.668, 7.118, 14.833], [-2.362, 9.019, 14.822], [-5.138, 7.882, 14.893], [-4.251, 5.171, 15.005], [-3.346, 2.367, 15.019], [-1.341, 6.058, 15.017], [-0.385, 3.282, 15.074], [-5.285, 3.229, 16.327], [-1.356, 1.291, 16.348], [-3.25, 7.079, 16.344], [-4.248, 9.931, 16.35], [0.651, 5.167, 16.365], [-6.207, 6.062, 16.369], [-0.37, 8.042, 16.325], [-2.326, 4.195, 16.412], [1.543, 7.085, 17.825], [-2.311, 8.996, 17.805], [-0.373, 3.23, 17.817], [-4.256, 5.156, 17.81], [-7.174, 4.147, 17.833], [-3.316, 2.262, 17.786], [-5.19, 7.989, 17.81], [-1.317, 6.125, 17.795], [-3.26, 7.065, 19.306], [-6.167, 6.086, 19.293], [0.592, 5.142, 19.304], [-2.3, 4.185, 19.277], [-5.216, 3.22, 19.284], [-4.256, 9.937, 19.291], [-1.369, 1.302, 19.279], [-0.398, 8.059, 19.273], [-5.206, 7.994, 20.793], [-1.33, 6.133, 20.74], [-7.16, 4.17, 20.768], [-3.276, 2.281, 20.76], [-2.358, 9.022, 20.772], [1.517, 7.092, 20.74], [-4.222, 5.146, 20.762], [-0.335, 3.185, 20.767]]}}], "notes_on_the_results": {"notes": ["in cell 1 the two interfaces together are rich in the semiconductor's anions, as the search could choose among a face's endings and add atoms; a real contact with fewer to draw on could have another barrier", "the search could add or remove atoms at the chemical potentials given, as if from a reservoir, and the interface energy includes what that gained; had the two crystals been their only source, with pure elements left over, the same cells would give 1.71 J/m², or less if those elements reacted in turn"]}, "run_times": ["structure search with the learned potential PET-MAD (160 atoms): 774 s on 16 vCPUs (AMD EPYC).", "r²SCAN relaxation in our DFT code (160 atoms): 263 s on 16 vCPUs (Intel Xeon).", "r²SCAN single point in our DFT code (160 atoms): 1,608 s on 16 vCPUs (Intel Xeon)."]}